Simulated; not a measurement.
{"formula": "HfCuZnSn", "space_group": "Pmmm", "property": "relaxed structure and formation energy", "method": {"name": "r²SCAN", "program": "dft", "known_error": "On alloys and other crystals with few anions or none in our tests, it missed measured formation enthalpies by 0.05 eV per atom and volumes by 1.5% on average. Its competing phases and elements may have used any of our builds. Put on one zero, their energies agreed within 0.13 meV per atom in nine of ten, but about one magnetic run in fifty ended in another state."}, "notes": ["A learned potential took the relaxation's first steps, and DFT finished it. No distortion of lower symmetry was looked for, except any that an order of spins or orbitals brings, so the crystal may be unstable against one.", "The values with spin–orbit coupling rest on a further run, with no atom moved. All the others leave it out.", "The hull is built from a list of measured and predicted phases of these elements, in the same method. Most of those were relaxed by a learned potential and then loosely by DFT, which in a few left the potential's cell as it was.", "In our tests the cohesive energies of 22 transition metals missed by 0.4 eV per atom on average, and a compound carries its elements' errors in proportion.", "The states at the Fermi level are averaged over about 0.1 eV.", "Our list of phases has no other structure of this formula, so none was compared.", "r²SCAN puts grey tin, the reference for Sn, about 0.1 eV per atom too far below white tin, the metal (against the real difference in Mehl et al., arXiv:2010.07168). So a metal's formation energy can be about 0.1 eV too high for each Sn atom, as our fit to measured intermetallics also finds, with a wide scatter. That changes its energy above the hull only where elemental Sn is a competing phase."], "structure": {"cell": {"a": 4.081, "b": 4.079, "c": 4.128}, "sites": [["Hf", "1a", 0, 0, 0], ["Cu", "1g", 0, 0.5, 0.5], ["Zn", "1f", 0.5, 0.5, 0], ["Sn", "1d", 0.5, 0, 0.5]], "relaxed_in": "r²SCAN", "before_relaxation": {"source": "a calculated one from the Alexandria database", "space_group": "Pmmm", "cell": {"a": 4.113, "b": 4.129, "c": 4.155}, "sites": [["Hf", "1a", 0, 0, 0], ["Cu", "1g", 0, 0.5, 0.5], ["Zn", "1f", 0.5, 0.5, 0], ["Sn", "1d", 0.5, 0, 0.5]]}}, "values": {"formation_energy_eV_per_atom": -0.204, "energy_above_hull_meV_per_atom": 54, "cohesive_energy_eV_per_atom": 3.95, "band_gap_eV": 0.0, "states_at_fermi_level_per_eV_per_atom": 0.3, "unenhanced_sommerfeld_coefficient_mJ_per_K2_per_mol_of_atoms": 0.7, "density_g_per_cm3": 10.3, "volume_Å3_per_atom": 17.18, "magnetic_order": "none", "formation_energy_with_spin_orbit_eV_per_atom": -0.202, "band_gap_with_spin_orbit_eV": 0.0, "states_at_fermi_level_with_spin_orbit_per_eV_per_atom": 0.3, "dimensions_of_bonding": 3, "is_polar": false, "nearest_neighbours_Å": {"Cu–Sn": 2.88, "Hf–Zn": 2.88}, "neighbours": {"Hf": "4 Zn at 2.88 Å, 4 Cu at 2.90 Å and 4 Sn at 2.90 Å [cuboctahedron]", "Cu": "4 Sn at 2.88 Å, 4 Hf at 2.90 Å and 4 Zn at 2.90 Å [cuboctahedron]", "Zn": "4 Hf at 2.88 Å, 4 Sn at 2.90 Å and 4 Cu at 2.90 Å [cuboctahedron]", "Sn": "4 Cu at 2.88 Å, 4 Zn at 2.90 Å and 4 Hf at 2.90 Å [cuboctahedron]"}, "lowest_mixture_of_other_formulas": [{"formula": "Cu5Zn8", "space_group": "I-43m", "share_of_atoms": 0.382, "formation_energy_eV_per_atom": -0.126, "structure_is_from": "the Materials Project"}, {"formula": "HfCuSn", "space_group": "P6_3mc", "share_of_atoms": 0.309, "formation_energy_eV_per_atom": -0.292, "structure_is_from": "the Materials Project"}, {"formula": "Hf10ZnSn7", "space_group": "P-31m", "share_of_atoms": 0.265, "formation_energy_eV_per_atom": -0.453, "structure_is_by_analogy": true}, {"formula": "Sn", "share_of_atoms": 0.044}], "energy_above_that_mixture_meV_per_atom": 54}, "notes_on_the_results": {"notes": ["The formation energy is relative to hcp Hf, fcc Cu, hcp Zn and grey Sn.", "No lower state came from starting with parallel or opposed spins."]}, "run_times": {"relaxation_and_ground_state": ["The learned potential PET-MAD, first guess at the structure, which DFT may not use (4 atoms): 12 s on 4 vCPUs (AMD EPYC).", "r²SCAN single point, 9 runs: from 8 s (4 atoms, 128 k-points, spin-polarised) to 18 s (8 atoms, 216 k-points, spin-polarised, light settings) on 4 vCPUs (AMD EPYC), summing to 1.9 min.", "r²SCAN relaxation (4 atoms, 588 k-points, 5 steps): 17 s on 4 vCPUs (AMD EPYC).", "r²SCAN relaxation (4 atoms, 3,168 k-points, 5 steps): 22 s on 16 vCPUs (AMD EPYC).", "r²SCAN single point with band energies (4 atoms, 640 k-points, bands at 474 k-points): 15 s on 4 vCPUs (AMD EPYC).", "r²SCAN single point with density of states (4 atoms, 2,000 k-points): 32 s on 4 vCPUs (AMD EPYC).", "r²SCAN+SOC single point with density of states (4 atoms, 2,000 k-points): 26 s on 16 vCPUs (AMD EPYC).", "Together these used 25 vCPU-minutes."]}}